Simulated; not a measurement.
{"formula": "Rh5Pt7", "space_group": "P-1", "property": "electric field gradients and quadrupole couplings", "method": {"name": "r²SCAN", "program": "dft", "known_error": "In our tests on 74 crystals, none a known magnet or with a U, 83 quadrupole couplings lay typically 10% from the measured ones, but small ones can be far off, and in four salts with nearly degenerate d orbitals Fe's Mössbauer splittings were mostly 1.6 to 3 times too large."}, "notes": ["Spin–orbit coupling is left out, which can move the gradients at and beside Pt. In our tests it moved some heavy elements' by next to nothing, and Bi's in Bi₂Se₃ by over half.", "The gradients are those of the magnetic state, whose order, uneven filling of the orbitals or slight distortion can give a site a gradient or an asymmetry that the structure's symmetry forbids.", "The remaining notes are on the crystal's structure and ground state.", "The magnetic orders were compared without spin–orbit coupling, which is strong on Rh, and can change which is lowest.", "r²SCAN can give a metal moments that are too large, or that the real one lacks, and can choose the wrong order."], "caution": "Some of these results are doubtful; see the notes after them.", "values": {"sites": null}, "structure": {"cell": {"a": 4.763, "b": 4.766, "c": 9.128, "alpha": 79.87, "beta": 84.93, "gamma": 60.03}, "sites": [["Rh", "1a", 0, 0, 0], ["Rh", "2i", 0.3349, 0.0822, 0.7472], ["Rh", "2i", 0.334, 0.8361, 0.5005], ["Pt", "1g", 0, 0.5, 0.5], ["Pt", "2i", 0.0003, 0.2462, 0.2512], ["Pt", "2i", 0.333, 0.5836, 0.2525], ["Pt", "2i", 0.3356, 0.3306, 0.9995]], "relaxed_in": "r²SCAN", "starting_structure": "a calculated one from the Alexandria database"}, "ground_state": {"method": "r²SCAN", "program": "dft", "energy_above_hull_meV_per_atom": 6, "magnetic_order": "ferromagnetic"}, "notes_on_the_results": {"notes": ["The gradients are for atoms at rest. Vzz is the tensor's principal value of largest size, in 10²¹ V/m², and η its asymmetry. A site's number counts its element's sites in the structure's order. None is given as a value, since a gradient at Pt didn't settle.", "At Pt1, Vzz = −2.16 at 37° to its shortest bond (to Pt) and η = 0.88. A coarser mesh of k-points changes it by 8%.", "The gradient at Pt2 didn't settle, since its Vzz of about −0.40 changes by 0.14 on a coarser mesh of k-points.", "At Pt3, Vzz = +1.11 at 15° to its shortest bond (to Rh) and η = 0.13. A coarser mesh of k-points changes it by 12%.", "At Pt4, Vzz = +0.83 at 73° to its shortest bond (to Pt) and η = 0.78. A coarser mesh of k-points changes it by 15%.", "By Löwdin's projections, Pt1's d orbitals hold 8.88 electrons, and dxy + dx²−y² − (dxz + dyz)/2 − dz² is +0.01, with z along the axis of Vzz; Pt3's d orbitals hold 8.89 electrons, and dxy + dx²−y² − (dxz + dyz)/2 − dz² is 0.00, with z along the axis of Vzz; Pt4's d orbitals hold 8.91 electrons, and dxy + dx²−y² − (dxz + dyz)/2 − dz² is 0.00, with z along the axis of Vzz. These counts move charge from anions to cations, so they compare only between sites with like neighbours, and to about 0.03 electron. A positive imbalance makes Vzz more positive, but uneven p orbitals, which aren't counted, often outweigh it.", "Vzz at other sites: Rh1 −1.09, Rh2 −0.51, Rh3 +0.38 (with η = 0.87, so of unsure sign).", "At another element's site that isn't called unsure, a coarser mesh of k-points may change the gradient by up to a quarter, or by 0.04 × 10²¹ V/m² where it is small."]}, "run_times": {"this_property": ["r²SCAN single point with electric field gradients (12 atoms, 1,176 k-points, spin-polarised, 800 eV cutoff): 8.5 min on 32 vCPUs (Intel Xeon).", "r²SCAN single point with electric field gradients (12 atoms, 594 k-points, spin-polarised, 800 eV cutoff): 6.4 min on 16 vCPUs (Intel Xeon).", "r²SCAN single point (12 atoms, 594 k-points, spin-polarised): 4.6 min on 16 vCPUs (Intel Xeon).", "Together these used 7.5 vCPU-hours."]}}